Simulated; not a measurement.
{"molecule": "Cu(acac)(PF3)", "what": "How (acetylacetonato)(trifluorophosphine)copper ionises, takes up an electron and breaks into ions, in the gas", "formula": "C5H7CuF3O2P", "ligands": {"acac": "acetylacetonato", "PF3": "trifluorophosphine"}, "about": "Each species is calculated as one molecule in vacuum, in its lowest form found. Molecules are chosen to fill series, and some have never been made.", "series": ["The ions of Cu(PF3)X, in the gas", "The ions of Cu(acac)L (L neutral), in the gas", "Ions by the loss of X from Cu(PF3)X, in the gas", "Ions by the loss of acac from Cu(acac)L (L neutral), in the gas", "Ions by the loss of PF3 from Cu(PF3)X, in the gas", "Ions by the loss of L from Cu(acac)L (L neutral), in the gas"], "method": {"program": "PySCF 2.15.1, with density fitting. Our own code converges most of its orbitals, by direct minimisation, moves the atoms, and does some of its sums in a faster order.", "structures": "Relaxed in ωB97X-D3(BJ) and def2-TZVP (def2-SVP on C and H past 12 atoms), with core potentials beyond Kr, and with diffuse s and p functions for an anion. Differences of its forces gave the harmonic vibrations. Hirshfeld's charges and spins rest on spherical, spin-restricted Hartree–Fock atoms in their ground configurations, with fractional fillings.", "search": "A neutral's shapes, conformers and spins were searched with the learned potential OrbMol-v2, and then with DFT. Each ion was relaxed in its likely spins, first in def2-SVP, from the neutral's structure, from forms that the potential proposed and, with up to 8 atoms, from stretched and bent ones. It's the lowest form that any start reached, even if its bonds changed. Other isomers weren't searched for, and may lie lower. For Cu(PF3), a low form with other bonds that the search had passed over was then tried in ωB97M-V. Whatever its spin, such a further form is given only if, with the shared terms, it's over 0.05 eV below the first in ωB97M-V, and below it in another functional too.", "energies": "Differences of single points on those structures, with all electrons and scalar relativity (X2C), in x2c-TZVPPall with diffuse s, p and d functions (on H, x2c-TZVPall with a diffuse s). Each electronic state is the lowest found in ωB97X-D3(BJ), and the other methods start from it. Open shells are unrestricted, and so is a singlet where that was found to lower it. The main method is ωB97M-V, whose VV10 term is added after convergence, and B2GP-PLYP is a double hybrid. Each species has the spin that is lowest in ωB97M-V, unless all three other functionals put another lower. PBE0, and r²SCAN more so, tend to spread a hole or an extra electron too widely, which makes such ions too stable. An anion counts only if it holds its electron, in ωB97M-V and at its own structure, since the energy of one that doesn't depends on the basis.", "shared_terms": "Every method's value includes the same spin–orbit shift, from two-component X2C with Boettger's screening, in a split-valence basis, with 30% exact and 70% non-collinear Slater exchange, whose spin part is scaled where a transition metal's spin would otherwise change. In tests that scaling itself lowered a state by up to 0.14 eV (2% of an ionisation energy), and which states had it isn't recorded. The shift can also miss much of a degenerate level's lowering, which matters most in small radicals of heavy metals. Adiabatic values and thresholds are for 0 K, with the same unscaled zero-point energies. Vertical ones have none. An affinity is positive where the anion lies below the neutral.", "neutrals_whose_search_was_refined_in_PBE0-D3(BJ)_in_dft": ["Cu(acac)(PF3)", "acac", "Cu(acac)", "PF3"]}, "checks_against_measurements": ["On 24 measured vertical ionisation energies of transition metals' compounds (d⁰ and d¹⁰ halides and oxides, metallocenes and two carbonyls), ωB97M-V is off by a mean of 0.22 eV (2.3%), which passes the limit of 5% that was set beforehand, as do its trends. It had no case like this one, so this counts as unchecked.", "On 23 measured adiabatic ionisation energies of transition metals' compounds (small oxides, carbonyls, Cp compounds and three monofluorides), ωB97M-V is off by a mean of 0.22 eV (2.9%), which passes the limit of 5% that was set beforehand, as do its trends. It had no case like this one, so this counts as unchecked.", "On 36 measured adiabatic electron affinities of transition metals' compounds (mostly oxides and carbonyls, with only two halides), ωB97M-V is off by a mean of 0.20 eV (9.8%), which passes the limit of 12% that was set beforehand, as do its trends. It had no case like this one, so this counts as unchecked.", "On 14 measured vertical detachment energies (two thirds of them of metal halides' closed-shell anions), ωB97M-V is off by a mean of 0.13 eV (2.7%), but that is too few to judge. It gave no value for 1 more. Its mean signed error is -2.0%, and its largest is 0.22 eV. Its differences between related molecules are 17% off, and 5 of the 5 that are clearly not zero have the right sign. The other methods' mean errors are PBE0-D3(BJ) 11.1% on 14, r²SCAN-D4 15.0% on 14, B2GP-PLYP-D3(BJ) 5.4% on 14, CCSD(T) 1.2% on 14.", "On 16 measured thresholds of dissociative ionisation (of halomethanes, three hydrides and three carbonyls), ωB97M-V is off by a mean of 0.25 eV (2.1%), which passes the limit of 3% that was set beforehand, as do its trends. It had no case like this one, so this counts as unchecked.", "Vertical affinities and the other thresholds have no check of their own."], "check_of_the_search": "120 of these molecules, of up to 25 atoms, were drawn at random and calculated again from other starts, with twice the search. Of 63 main-group ones, 59 kept their ionisation energies and adiabatic affinity within 0.05 eV (about 0.5% of an ionisation energy), and in 1 a value changed by over 0.2 eV or only one search found the ion. Of 57 with a transition metal, 54 kept their ionisation energies and adiabatic affinity within 0.05 eV (about 0.5% of an ionisation energy), and in none a value changed by over 0.2 eV or only one search found the ion.", "check_in_a_second_code": "Psi4 1.11 repeated ωB97M-V's single points for 56 small molecules drawn at random, from its own first guess and with no search for the electronic state. Of 99 adiabatic ionisation energies and affinities, 88 agree within 0.02 eV (about 0.2% of an ionisation energy, or 1% of an affinity), and 9 differ by over 0.1 eV. In 8 of those Psi4's total energies are the higher, as they would be if it stopped in a higher state. The median difference is 0.3 meV. ", "doubts": ["Some of these results are doubtful; see the notes after them."], "ionisation": {"vertical_ionisation_energy": {"eV": {"ωB97M-V": 8.33, "PBE0-D3(BJ)": 8.29, "r²SCAN-D4": 7.96, "B2GP-PLYP-D3(BJ)": 8.48}, "agreement": "They agree on its sign, and span 0.52 eV (6% of ωB97M-V's).", "of_which_eV": {"spin–orbit": 0.0}}, "adiabatic_ionisation_energy": {"eV": {"ωB97M-V": 7.88, "PBE0-D3(BJ)": 7.88, "r²SCAN-D4": 7.98, "B2GP-PLYP-D3(BJ)": 8.05}, "agreement": "They agree on its sign, and span 0.17 eV (2% of ωB97M-V's).", "of_which_eV": {"zero-point": -0.06, "spin–orbit": 0.0}}, "the_ion's_relaxation_from_the_neutral's_structure_in_ωB97M-V_eV": -0.4, "the_orbital_that_is_emptied_in_ωB97M-V": {"percent_on": {"C 2p": 58, "O 2p": 35, "beyond the free atoms' filled and partly filled shells": 4}, "rms_radius_Å": 1.7, "without_that_electron_it_is_a": "doublet"}}, "attachment": {"adiabatic_electron_affinity": {"eV": {"ωB97M-V": 0.26, "PBE0-D3(BJ)": 0.38, "r²SCAN-D4": 0.36, "B2GP-PLYP-D3(BJ)": 0.13}, "agreement": "They agree on its sign, and span 0.25 eV (96% of ωB97M-V's).", "of_which_eV": {"zero-point": 0.1, "spin–orbit": 0.0}}, "anion's_vertical_detachment_energy": {"eV": {"ωB97M-V": 2.99, "PBE0-D3(BJ)": 3.05, "r²SCAN-D4": 2.82, "B2GP-PLYP-D3(BJ)": 2.95}, "agreement": "They agree on its sign, and span 0.23 eV (8% of ωB97M-V's).", "of_which_eV": {"spin–orbit": 0.0}}, "the_extra_electron's_orbital_in_the_relaxed_anion_in_ωB97M-V": {"percent_on": {"P 3p": 62, "F 2p": 21, "Cu 3d": 6, "beyond the free atoms' filled and partly filled shells": 5}, "rms_radius_Å": 1.7, "without_that_electron_it_is_a": "singlet"}, "notes": ["At the neutral's structure, Cu(acac)(PF3)⁻ isn't bound in these calculations, so no vertical affinity is given."]}, "breaking": {"a_threshold_is": "The least energy that an electron has to bring, for two parts at rest in their lowest forms. An ion can appear later than that, since no barrier or rate of breaking is calculated, and attachment happens only at the molecule's resonances, which aren't calculated either. A negative threshold means that the step gives out energy. To break a bond into neutrals or an ion pair, an electron usually has to excite the molecule first, which can take several eV more than the energy given. Only the breaks that are listed were calculated, and another, such as one within a ligand or the loss of H2 or HX, may need less.", "breaks": [{"parts": [{"species": "Cu(PF3)", "name": "(trifluorophosphine)copper", "spins": {"Cu(PF3)": "doublet", "Cu(PF3)⁺": "singlet", "Cu(PF3)⁻": "singlet"}, "in_ωB97M-V_eV": {"adiabatic ionisation energy": 6.35, "adiabatic electron affinity": 1.29}}, {"species": "acac", "name": "the neutral radical of the acetylacetonato ligand", "spins": {"acac": "doublet", "acac⁺": "singlet", "acac⁻": "singlet"}, "in_ωB97M-V_eV": {"adiabatic ionisation energy, to acac⁺ (rearranged)": 8.28, "adiabatic electron affinity": 2.71}, "notes": ["acac⁺ has 1 new O–C contact at a bonding distance (1.54 Å).", "In the search's def2-SVP, the lowest form with the neutral's bonds is a triplet 1.3 eV higher, which may not be a minimum."]}], "thresholds": [{"bond dissociation energy at 0 K": "Cu(acac)(PF3) → Cu(PF3) + acac", "eV": {"ωB97M-V": 4.48, "PBE0-D3(BJ)": 4.38, "r²SCAN-D4": 4.61, "B2GP-PLYP-D3(BJ)": 4.77}, "agreement": "They agree on its sign, and span 0.39 eV (9% of ωB97M-V's).", "of_which_eV": {"zero-point": -0.13, "spin–orbit": 0.0}}, {"dissociative ionisation": "e⁻ + Cu(acac)(PF3) → Cu(PF3)⁺ + acac + 2 e⁻", "eV": {"ωB97M-V": 10.83, "PBE0-D3(BJ)": 10.88, "r²SCAN-D4": 11.35, "B2GP-PLYP-D3(BJ)": 11.2}, "agreement": "They agree on its sign, and span 0.52 eV (5% of ωB97M-V's).", "of_which_eV": {"zero-point": -0.1, "spin–orbit": 0.0}, "dissociation_energy_of_Cu(acac)(PF3)⁺_into_these_in_ωB97M-V_eV": 2.95}, {"dissociative ionisation": "e⁻ + Cu(acac)(PF3) → Cu(PF3) + acac⁺ (rearranged) + 2 e⁻", "eV": {"ωB97M-V": 12.76, "PBE0-D3(BJ)": 12.75, "r²SCAN-D4": 13.03, "B2GP-PLYP-D3(BJ)": 13.09}, "agreement": "They agree on its sign, and span 0.34 eV (3% of ωB97M-V's).", "of_which_eV": {"zero-point": -0.11, "spin–orbit": 0.0}, "dissociation_energy_of_Cu(acac)(PF3)⁺_into_these_in_ωB97M-V_eV": 4.88}, {"dissociative attachment": "e⁻ + Cu(acac)(PF3) → Cu(PF3)⁻ + acac", "eV": {"ωB97M-V": 3.19, "PBE0-D3(BJ)": 3.02, "r²SCAN-D4": 3.22, "B2GP-PLYP-D3(BJ)": 3.47}, "agreement": "They agree on its sign, and span 0.45 eV (14% of ωB97M-V's).", "of_which_eV": {"zero-point": -0.16, "spin–orbit": 0.0}, "dissociation_energy_of_Cu(acac)(PF3)⁻_into_these_in_ωB97M-V_eV": 3.45}, {"dissociative attachment": "e⁻ + Cu(acac)(PF3) → Cu(PF3) + acac⁻", "eV": {"ωB97M-V": 1.77, "PBE0-D3(BJ)": 1.7, "r²SCAN-D4": 1.9, "B2GP-PLYP-D3(BJ)": 1.96}, "agreement": "They agree on its sign, and span 0.26 eV (15% of ωB97M-V's).", "of_which_eV": {"zero-point": -0.12, "spin–orbit": 0.0}, "dissociation_energy_of_Cu(acac)(PF3)⁻_into_these_in_ωB97M-V_eV": 2.03}, {"ion pair": "e⁻ + Cu(acac)(PF3) → Cu(PF3)⁺ + acac⁻ + e⁻", "eV": {"ωB97M-V": 8.12, "PBE0-D3(BJ)": 8.19, "r²SCAN-D4": 8.64, "B2GP-PLYP-D3(BJ)": 8.39}, "agreement": "They agree on its sign, and span 0.52 eV (6% of ωB97M-V's).", "of_which_eV": {"zero-point": -0.09, "spin–orbit": 0.0}}]}, {"parts": [{"species": "Cu(acac)", "name": "(acetylacetonato)copper", "spins": {"Cu(acac)": "singlet", "Cu(acac)⁺": "doublet", "Cu(acac)⁻": "doublet"}, "in_ωB97M-V_eV": {"adiabatic ionisation energy": 7.74, "adiabatic electron affinity": 0.3}}, {"species": "PF3", "name": "phosphorus trifluoride", "spins": {"PF3": "singlet", "PF3⁺": "doublet", "PF3⁻": "doublet"}, "in_ωB97M-V_eV": {"adiabatic ionisation energy": 11.4, "adiabatic electron affinity": -0.36}}], "thresholds": [{"bond dissociation energy at 0 K": "Cu(acac)(PF3) → Cu(acac) + PF3", "eV": {"ωB97M-V": 1.32, "PBE0-D3(BJ)": 1.48, "r²SCAN-D4": 1.82, "B2GP-PLYP-D3(BJ)": 1.59}, "agreement": "They agree on its sign, and span 0.50 eV (38% of ωB97M-V's).", "of_which_eV": {"zero-point": -0.06, "spin–orbit": 0.0}}, {"dissociative ionisation": "e⁻ + Cu(acac)(PF3) → Cu(acac)⁺ + PF3 + 2 e⁻", "eV": {"ωB97M-V": 9.06, "PBE0-D3(BJ)": 8.96, "r²SCAN-D4": 9.08, "B2GP-PLYP-D3(BJ)": 9.99}, "agreement": "They agree on its sign, and span 1.03 eV (11% of ωB97M-V's).", "of_which_eV": {"zero-point": -0.05, "spin–orbit": 0.0}, "dissociation_energy_of_Cu(acac)(PF3)⁺_into_these_in_ωB97M-V_eV": 1.18}, {"dissociative ionisation": "e⁻ + Cu(acac)(PF3) → Cu(acac) + PF3⁺ + 2 e⁻", "eV": {"ωB97M-V": 12.72, "PBE0-D3(BJ)": 12.66, "r²SCAN-D4": 12.84, "B2GP-PLYP-D3(BJ)": 12.84}, "agreement": "They agree on its sign, and span 0.18 eV (1% of ωB97M-V's).", "of_which_eV": {"zero-point": -0.03, "spin–orbit": 0.0}, "dissociation_energy_of_Cu(acac)(PF3)⁺_into_these_in_ωB97M-V_eV": 4.84}, {"dissociative attachment": "e⁻ + Cu(acac)(PF3) → Cu(acac)⁻ + PF3", "eV": {"ωB97M-V": 1.03, "PBE0-D3(BJ)": 1.07, "r²SCAN-D4": 1.31, "B2GP-PLYP-D3(BJ)": 1.32}, "agreement": "They agree on its sign, and span 0.29 eV (28% of ωB97M-V's).", "of_which_eV": {"zero-point": -0.11, "spin–orbit": 0.0}, "dissociation_energy_of_Cu(acac)(PF3)⁻_into_these_in_ωB97M-V_eV": 1.29}, {"dissociative attachment": "e⁻ + Cu(acac)(PF3) → Cu(acac) + PF3⁻", "eV": {"ωB97M-V": 1.68, "PBE0-D3(BJ)": 1.69, "r²SCAN-D4": 1.99, "B2GP-PLYP-D3(BJ)": 1.93}, "agreement": "They agree on its sign, and span 0.31 eV (18% of ωB97M-V's).", "of_which_eV": {"zero-point": -0.14, "spin–orbit": 0.0}, "dissociation_energy_of_Cu(acac)(PF3)⁻_into_these_in_ωB97M-V_eV": 1.94}, {"ion pair": "e⁻ + Cu(acac)(PF3) → Cu(acac)⁺ + PF3⁻ + e⁻", "eV": {"ωB97M-V": 9.42, "PBE0-D3(BJ)": 9.17, "r²SCAN-D4": 9.25, "B2GP-PLYP-D3(BJ)": 10.33}, "agreement": "They agree on its sign, and span 1.16 eV (12% of ωB97M-V's).", "of_which_eV": {"zero-point": -0.13, "spin–orbit": 0.0}}]}], "notes": ["In ωB97M-V the lowest dissociative ionisation here is e⁻ + Cu(acac)(PF3) → Cu(acac)⁺ + PF3 + 2 e⁻, at 9.06 eV. It's the lowest in the other methods too.", "In ωB97M-V the lowest dissociative attachment here is e⁻ + Cu(acac)(PF3) → Cu(acac)⁻ + PF3, at 1.03 eV. It's the lowest in the other methods too."]}, "structures": [{"species": "Cu(acac)(PF3)", "spin": "singlet", "in_ωB97X-D3(BJ)": {"parts": [{"part": "Cu", "count": 1, "Hirshfeld_charge_e": 0.37}, {"part": "acac", "count": 1, "distances_Å": {"Cu–O": [1.944, 1.945]}, "Hirshfeld_charge_e": -0.41}, {"part": "PF3", "count": 1, "distances_Å": {"Cu–P": 2.1}, "Hirshfeld_charge_e": 0.04}], "angles_degrees": {"O–Cu–O": [97], "O–Cu–P": [131, 132]}, "zero_point_energy_eV": 3.372, "atoms_Å": "Cu 0.000 0.000 0.000; C 3.015 -0.470 2.910; C 2.042 0.184 1.953; O 1.320 -0.622 1.286; C 2.011 1.591 1.873; C 1.173 2.359 1.039; C 1.279 3.867 1.087; O 0.308 1.907 0.223; H 3.621 0.258 3.466; H 2.450 -1.095 3.620; H 3.677 -1.141 2.342; H 2.701 2.138 2.516; H 2.036 4.219 1.801; H 0.297 4.285 1.358; H 1.524 4.239 0.080; F -2.867 -0.865 -0.959; P -1.343 -1.035 -1.239; F -1.297 -2.592 -1.325; F -1.331 -0.724 -2.766"}}, {"species": "Cu(acac)(PF3)⁺", "spin": "doublet", "⟨S²⟩_in_ωB97M-V": 0.76, "starts_relaxed": {"by the learned potential": 22, "by DFT": 3}, "in_ωB97X-D3(BJ)": {"parts": [{"part": "Cu", "count": 1, "Hirshfeld_charge_e": 0.4, "Hirshfeld_spin": 0.01}, {"part": "acac", "count": 1, "distances_Å": {"Cu–O": [2.036, 2.037]}, "Hirshfeld_charge_e": 0.41, "Hirshfeld_spin": 0.98}, {"part": "PF3", "count": 1, "distances_Å": {"Cu–P": 2.159}, "Hirshfeld_charge_e": 0.19, "Hirshfeld_spin": 0.0}], "angles_degrees": {"O–Cu–O": [89], "O–Cu–P": [136]}, "zero_point_energy_eV": 3.317, "atoms_Å": "Cu 0.000 0.000 0.000; C 2.929 -0.727 3.161; C 2.006 -0.017 2.219; O 1.334 -0.648 1.396; C 1.938 1.451 2.321; C 1.100 2.343 1.499; C 1.193 3.813 1.770; O 0.348 1.908 0.621; H 3.959 -0.359 3.025; H 2.642 -0.507 4.203; H 2.893 -1.809 2.984; H 2.570 1.925 3.078; H 0.916 4.018 2.818; H 0.530 4.366 1.094; H 2.234 4.153 1.639; F -2.769 -0.803 -1.304; P -1.244 -0.930 -1.499; F -1.104 -2.451 -1.712; F -1.082 -0.420 -2.946"}}, {"species": "Cu(acac)(PF3)⁻", "spin": "doublet", "⟨S²⟩_in_ωB97M-V": 0.75, "starts_relaxed": {"by the learned potential": 18, "by DFT": 3}, "in_ωB97X-D3(BJ)": {"parts": [{"part": "Cu", "count": 1, "Hirshfeld_charge_e": 0.29, "Hirshfeld_spin": 0.09}, {"part": "acac", "count": 1, "distances_Å": {"Cu–O": [2.038, 2.043]}, "Hirshfeld_charge_e": -0.59, "Hirshfeld_spin": 0.01}, {"part": "PF3", "count": 1, "distances_Å": {"Cu–P": 2.201}, "Hirshfeld_charge_e": -0.7, "Hirshfeld_spin": 0.9}], "angles_degrees": {"O–Cu–O": [91], "O–Cu–P": [134, 136]}, "zero_point_energy_eV": 3.273, "atoms_Å": "Cu 0.000 0.000 0.000; C 3.288 -0.295 2.818; C 2.212 0.325 1.936; O 1.530 -0.489 1.262; C 2.070 1.733 1.948; C 1.121 2.461 1.191; C 1.109 3.978 1.325; O 0.267 1.980 0.402; H 3.861 0.453 3.386; H 2.811 -0.999 3.518; H 3.975 -0.877 2.184; H 2.745 2.302 2.591; H 1.872 4.354 2.022; H 0.112 4.296 1.668; H 1.271 4.424 0.331; F -2.512 -0.353 -2.059; P -1.371 -1.177 -1.256; F -2.564 -1.569 -0.080; F -0.462 -1.231 -2.716"}}], "notes_on_the_results": {"doubts": ["The double hybrid lies 0.91 eV outside the other functionals' range for e⁻ + Cu(acac)(PF3) → Cu(acac)⁺ + PF3 + 2 e⁻ (and over 0.6 eV for 1 more threshold). Either side may be wrong, as where one determinant describes a species badly.", "In r²SCAN-D4, Cu(acac)(PF3)⁺ at the neutral's structure slid away from the electronic state that it started in."]}, "run_times": ["ωB97X-D3(BJ) relaxations of a neutral species, with its vibrations, and its single points in four functionals and with spin–orbit coupling, and its ions at that structure, its Hartree–Fock orbitals and its dipole in small fields, in PySCF (19 atoms): 1,647 s on 16 vCPUs (AMD EPYC).", "search over the ions' shapes, conformers and spins, with the learned potential OrbMol-v2, 5 runs (4 to 19 atoms): 19 to 151 s each on 4 vCPUs (AMD EPYC).", "ωB97X-D3(BJ) relaxations of a cation, with its vibrations, and its single points in four functionals and with spin–orbit coupling, in PySCF (19 atoms): 2,433 s on 16 vCPUs (Intel Xeon).", "ωB97X-D3(BJ) relaxations of an anion, with its vibrations, and its single points in four functionals and with spin–orbit coupling, in PySCF (19 atoms): 2,782 s on 16 vCPUs (Intel Xeon).", "search over shapes, conformers and spins, with the learned potential OrbMol-v2 (5 atoms): 18 s on 4 vCPUs (AMD EPYC).", "ωB97X-D3(BJ) relaxations of a neutral species, with its vibrations, and its single points in four functionals and with spin–orbit coupling, and its ions at that structure, its Hartree–Fock orbitals and its dipole in small fields, in PySCF, 2 runs (4 to 5 atoms): 63 to 670 s each on 4 vCPUs (AMD EPYC).", "ωB97X-D3(BJ) relaxations of a cation, with its vibrations, and its single points in four functionals and with spin–orbit coupling, in PySCF, 2 runs (4 to 5 atoms): 135 to 234 s each on 4 vCPUs (AMD EPYC).", "ωB97X-D3(BJ) relaxations of an anion, with its vibrations, and its single points in four functionals and with spin–orbit coupling, in PySCF, 2 runs (4 to 5 atoms): 226 to 694 s each on 4 vCPUs (AMD EPYC).", "ωB97X-D3(BJ) relaxations of a neutral species, with a single point in ωB97M-V, in PySCF (5 atoms): 43 s on 4 vCPUs (AMD EPYC).", "ωB97X-D3(BJ) relaxations of a neutral species, with its vibrations, and its single points in four functionals and with spin–orbit coupling, and its ions at that structure, its Hartree–Fock orbitals and its dipole in small fields, in PySCF, 2 runs (14 to 15 atoms): 653 to 777 s each on 8 vCPUs (AMD EPYC, Intel Xeon).", "ωB97X-D3(BJ) relaxations of a cation, with its vibrations, and its single points in four functionals and with spin–orbit coupling, in PySCF, 2 runs (14 to 15 atoms): 431 to 1,081 s each on 8 vCPUs (AMD EPYC).", "ωB97X-D3(BJ) relaxations of an anion, with its vibrations, and its single points in four functionals and with spin–orbit coupling, in PySCF, 2 runs (14 to 15 atoms): 517 to 1,000 s each on 8 vCPUs (AMD EPYC, Intel Xeon)."]}